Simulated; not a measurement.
{"series": "Binding of L, with a charge of −4, to give La(III) with 1 × L, at a net charge of −1", "what_changes": "the ligand L", "about": "These values are gathered from the members' own records, and the series may have further members that aren't given here. A pair of members is compared in the methods that have both. The methods disagree on it if two put it in opposite orders, each by more than any stated margin, and it's otherwise too close to tell if one is within that margin. Signs are counted likewise. A percentage is null where the mean size is within the margin. Agreement between methods doesn't show that they're right.", "quantities": [{"quantity": "log₁₀ K of binding, with 12 outer waters", "methods_and_checks": ["Single points in def2-TZVPD and SMD water, with any CCSD(T) in a local approximation (DLPNO) and near its basis limit, on B3LYP-D4's structures and vibrations of the lowest forms that a learned potential proposed, at 25 °C. Any CCSD(T) has ωB97M-V's outer waters. All methods share their arrangements, which scatter by about 6 kJ/mol a solute, so small differences between members may be chance. Against 553 binding constants that were measured, or follow from measured constants, ωB97M-V's values with 12 outer waters were 2.5 powers of ten off on average (50% of their mean size), with a mean error of +1.8. The other methods' average misses were: PBE0-D3(BJ) 3.3, r²SCAN-D4 2.9, CCSD(T) 2.5 (on 131). Between like-charged cases that differ only in the ion or the ligand, the 2741 changes were off by 67% of their measured mean size, and 92% of the 1754 of a power of ten or more had the right sign. Within one oxidation state, the 2708 changes were off by 67% of their measured mean size, and 92% of the 1736 of a power of ten or more had the right sign. The check of ωB97M-V, whose marks were 2 powers of ten, 50% and 85%, was missed."], "members": [{"member": "1-hydroxyethane-1,1-diphosphonate, as C₂H₄O₇P₂⁴⁻", "note": "[La(H₂O)₉]³⁺ + C₂H₄O₇P₂⁴⁻ ⇌ [La(C₂H₄O₇P₂)(H₂O)₅]⁻ + 4 H₂O.", "ωB97M-V": 15.3, "PBE0-D3(BJ)": 19.2, "r²SCAN-D4": 16.3}, {"member": "ethylenediaminetetraacetate, as C₁₀H₁₂N₂O₈⁴⁻", "note": "[La(H₂O)₉]³⁺ + C₁₀H₁₂N₂O₈⁴⁻ ⇌ [La(C₁₀H₁₂N₂O₈)(H₂O)₃]⁻ + 6 H₂O.", "ωB97M-V": 27.8, "PBE0-D3(BJ)": 31.7, "r²SCAN-D4": 30.0}], "agreement": {"margin": 0.5, "all methods": {"on_each_member's_sign": {"agree": 2, "disagree": 0}, "on_each_pair's_order": {"agree": 1, "disagree": 0}}, "PBE0-D3(BJ) against ωB97M-V": {"on_each_member's_sign": {"agree": 2, "disagree": 0}, "on_each_pair's_order": {"agree": 1, "disagree": 0}, "mean_difference": 3.9, "mean_absolute_difference_as_percent_of_the_mean_size": 18.1, "mean_absolute_difference_in_changes_between_members_as_percent_of_their_mean_size": 0.0}, "r²SCAN-D4 against ωB97M-V": {"on_each_member's_sign": {"agree": 2, "disagree": 0}, "on_each_pair's_order": {"agree": 1, "disagree": 0}, "mean_difference": 1.6, "mean_absolute_difference_as_percent_of_the_mean_size": 7.4, "mean_absolute_difference_in_changes_between_members_as_percent_of_their_mean_size": 9.6}}}, {"quantity": "log₁₀ K of binding, with no outer waters", "methods_and_checks": ["Single points in def2-TZVPD and SMD water, with any CCSD(T) in a local approximation (DLPNO) and near its basis limit, on B3LYP-D4's structures and vibrations of the lowest forms that a learned potential proposed, at 25 °C. Each species' form was chosen by ωB97M-V, allowing for outer waters, and so needn't be its lowest without them, or in another method. Against 553 binding constants that were measured, or follow from measured constants, ωB97M-V's values with no outer waters were 9.3 powers of ten off on average (185% of their mean size), with a mean error of +9.3. The other methods' average misses were: PBE0-D3(BJ) 10.0, r²SCAN-D4 10.1, LC-ωPBE-D3(BJ) 10.4, CCSD(T) 9.1 (on 188). Between like-charged cases that differ only in the ion or the ligand, the 2741 changes were off by 121% of their measured mean size, and 93% of the 1754 of a power of ten or more had the right sign. Within one oxidation state, the 2708 changes were off by 120% of their measured mean size, and 93% of the 1736 of a power of ten or more had the right sign. The check of ωB97M-V, whose marks were 2 powers of ten, 50% and 85%, was missed."], "members": [{"member": "1-hydroxyethane-1,1-diphosphonate, as C₂H₄O₇P₂⁴⁻", "note": "[La(H₂O)₉]³⁺ + C₂H₄O₇P₂⁴⁻ ⇌ [La(C₂H₄O₇P₂)(H₂O)₅]⁻ + 4 H₂O.", "ωB97M-V": 26.9, "PBE0-D3(BJ)": 29.8, "r²SCAN-D4": 27.8, "LC-ωPBE-D3(BJ)": 29.3}, {"member": "ethylenediaminetetraacetate, as C₁₀H₁₂N₂O₈⁴⁻", "note": "[La(H₂O)₉]³⁺ + C₁₀H₁₂N₂O₈⁴⁻ ⇌ [La(C₁₀H₁₂N₂O₈)(H₂O)₃]⁻ + 6 H₂O.", "ωB97M-V": 36.9, "PBE0-D3(BJ)": 37.9, "r²SCAN-D4": 35.7, "LC-ωPBE-D3(BJ)": 39.5}], "agreement": {"margin": 0.5, "all methods": {"on_each_member's_sign": {"agree": 2, "disagree": 0}, "on_each_pair's_order": {"agree": 1, "disagree": 0}}, "PBE0-D3(BJ) against ωB97M-V": {"on_each_member's_sign": {"agree": 2, "disagree": 0}, "on_each_pair's_order": {"agree": 1, "disagree": 0}, "mean_difference": 1.95, "mean_absolute_difference_as_percent_of_the_mean_size": 6.1, "mean_absolute_difference_in_changes_between_members_as_percent_of_their_mean_size": 19.0}, "r²SCAN-D4 against ωB97M-V": {"on_each_member's_sign": {"agree": 2, "disagree": 0}, "on_each_pair's_order": {"agree": 1, "disagree": 0}, "mean_difference": -0.15, "mean_absolute_difference_as_percent_of_the_mean_size": 3.3, "mean_absolute_difference_in_changes_between_members_as_percent_of_their_mean_size": 21.0}, "LC-ωPBE-D3(BJ) against ωB97M-V": {"on_each_member's_sign": {"agree": 2, "disagree": 0}, "on_each_pair's_order": {"agree": 1, "disagree": 0}, "mean_difference": 2.5, "mean_absolute_difference_as_percent_of_the_mean_size": 7.8, "mean_absolute_difference_in_changes_between_members_as_percent_of_their_mean_size": 2.0}}}, {"quantity": "the product's shortest bond from the centre to that ligand, in Å", "methods_and_checks": ["B3LYP-D4 in C-PCM water, with no outer waters. Each species' form was chosen by ωB97M-V, allowing for outer waters, and so needn't be its lowest without them, or in another method."], "members": [{"member": "1-hydroxyethane-1,1-diphosphonate, as C₂H₄O₇P₂⁴⁻", "note": "In [La(C₂H₄O₇P₂)(H₂O)₅]⁻.", "B3LYP-D4": 2.479}, {"member": "ethylenediaminetetraacetate, as C₁₀H₁₂N₂O₈⁴⁻", "note": "In [La(C₁₀H₁₂N₂O₈)(H₂O)₃]⁻.", "B3LYP-D4": 2.476}]}]}